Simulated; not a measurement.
{"formula": "CdZn2Te3", "space_group": "Cc", "property": "point defect", "of": {"defect": "interstitial Te"}, "method": {"name": "HSE06 supercell at one k-point, with the atoms held where r²SCAN+rVV10 left them after a search in PBEsol, and corrected for its size", "program": "VASP 6.6.1, with our DFT code for the band gap and the permittivities, and pydefect 0.10.1 for the correction"}, "notes": ["Charges from +2 to −2 were calculated, in a supercell of 48 atoms whose images lie 11.6 Å apart. There, at one mean-value k-point, away from Γ, VASP relaxed 16 defect structures with PBEsol, and then, with r²SCAN+rVV10, the best at each charge that the defect held. A relaxation stops, often at its first step in the second functional, once it is predicted to gain under 4 meV more in the first or 8 meV in the second, and that gain is counted. One that runs out of steps may have up to 50 meV left. The size correction (after Kumagai and Oba) uses a static permittivity of 10.4 to 10.5 by axis.", "Each charge's spin was chosen at a k-point that splits degenerate levels, and in PBEsol unless another came close there, so a higher one may be the true one. Only its likeliest places were calculated, so a lower one may have been missed. Only the nearest neighbours are listed, so longer bonds may be left out.", "The remaining notes are on the crystal's structure and ground state.", "The gap in r²SCAN+rVV10 is typically 20 to 30% too narrow, by our tests.", "With spin–orbit coupling a gap in r²SCAN+rVV10 is usually too narrow, so it needn't be nearer the real one than the gap without."], "structure": {"cell": {"a": 7.614, "b": 13.23, "c": 7.596, "beta": 109.18}, "sites": [["Cd", "4a", 0, 0.086, 0], ["Zn", "4a", 0.0006, 0.4169, 0.0019], ["Zn", "4a", 0.0008, 0.2542, 0.5026], ["Te", "4a", 0.1092, 0.4183, 0.3699], ["Te", "4a", 0.133, 0.2598, 0.8716], ["Te", "4a", 0.1357, 0.0927, 0.3904]], "relaxed_in": "r²SCAN+rVV10", "starting_structure": "a calculated one from the Alexandria database"}, "values": {"host_band_gap_eV": 2.01, "stable_charges": [1, 0], "transition_levels": [{"charges": "+1/0", "above_valence_band_eV": 0.33, "below_conduction_band_eV": 1.68}]}, "ground_state": {"method": "r²SCAN+rVV10", "program": "our DFT code", "energy_above_hull_meV_per_atom": 5, "magnetic_order": "none"}, "notes_on_the_results": {"notes": ["VASP then ran HSE06 on six of the defect's structures and on the perfect cell, with the atoms held. Those are the states that were stable in r²SCAN or might become so, and the hybrid hasn't tested any other charge. The valence-band top is the perfect cell's highest level, moved by r²SCAN's step from its k-point to the true top, and the gap of 2.0 eV is HSE06's by our DFT code. These values leave out spin–orbit coupling, which narrows the ground state's gap by 0.27 eV.", "As the Fermi level rises through the gap, the defect's charge goes from +1 to 0. (+1/0) lies 0.33 eV above the valence-band top and 1.68 eV below the conduction-band bottom. No negative state was found to be stable in the gap (though the crossing (0/−2) lies only 0.09 eV inside the conduction band).", "Counting from the valence-band top, the study from r²SCAN+rVV10's energies, in the same gap, has (+1/0) at 0.36 eV; (0/−2) at 1.98 eV.", "At a charge of 0, it has 2 Zn at 2.64 to 2.82 Å, 1 Te at 2.71 Å and 1 Cd at 2.77 Å, and one Te atom has moved 1.5 Å away from it. At a charge of +1, with one unpaired electron and 60% of the atoms' spin on two Te, it has 2 Zn at 2.59 to 3.03 Å and 2 Te at 2.69 to 3.10 Å, and one Te atom has moved 1.2 Å away from it."], "on_the_method": {"known_error": "This sort of defect wasn't checked systematically, but donors' levels deeper than 0.1 eV were 0.3 eV from measured ones on average, and anion vacancies' 0.5 eV."}}, "run_times": {"this_property": ["Our DFT code, r²SCAN single point, 2 runs (12 atoms): 14 s (3×3×3 k-mesh) and 1.9 min (5×5×5 k-mesh) on 4 vCPUs.", "Our DFT code, r²SCAN single point with band energies (12 atoms, 3×3×3 k-mesh, bands at 72 k-points): 14 s on 16 vCPUs (AMD EPYC).", "Our DFT code, r²SCAN single point with band energies (12 atoms, 3×3×3 k-mesh, bands at 5 k-points): 17 s on 4 vCPUs (Intel Xeon Platinum 8488C).", "Our DFT code, HSE06 single point (12 atoms, 3×3×3 k-mesh): 80 s on 16 vCPUs (Intel Xeon).", "Our DFT code, r²SCAN single point with band energies (12 atoms, 4×4×4 k-mesh, bands at 4 k-points): 27 s on 4 vCPUs (Intel Xeon Platinum 8488C).", "Our DFT code, r²SCAN DFPT Γ-point phonons, permittivity and Born charges with their ground state (12 atoms, 36 k-points, 135-point k-mesh for the density and further k-points of its own for the field's response): 2.5 min on 16 vCPUs (AMD EPYC).", "pydefect, finite-size charge corrections, 27 runs: 2 to 3 s each on 4 vCPUs (AMD EPYC), summing to 63 s.", "Its runs, timed or not, include those on the perfect crystal, and the semilocal search for the defect's structures."]}}